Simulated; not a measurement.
{"formula": "GeSb4S7", "space_group": "P2_1/m", "property": "dielectric response", "method": {"name": "r²SCAN perturbation theory for the field, and r²SCAN+rVV10 finite displacements for the vibrations, at 0 K", "program": "dft", "known_error": "In our tests against measurements, in r²SCAN, electronic permittivities of main-group and closed-shell compounds were typically 4% too high (65 crystals), and static ones over 40 were from 6 to 130% too high, the largest worst (8, mostly measured at room temperature)."}, "notes": ["In our tests on crystals that have gaps under 1.5 eV and no Pb or Bi, the electronic permittivity was up to 40% off.", "The indices and the reflectance, at normal incidence, hold well below the gap and above the vibrations, and the polarisability is by Clausius and Mossotti's relation. A single permittivity is a mean over directions, and the single index and the reflectance follow from the mean electronic permittivity. The principal indices are listed lowest first, and the birefringence is their spread.", "Tensors have x along a and y in the plane of a and b, and a Born tensor is that of the atom at its site's listed position, with a row for each direction of the field. An element's sites are numbered in the structure's order.", "The listed frequencies are harmonic, at Γ and transverse, with each degenerate set given once. Stability away from Γ wasn't calculated.", "The values leave out spin–orbit coupling.", "The remaining notes are on the crystal's structure and ground state.", "The gap in r²SCAN+rVV10 is typically 20 to 30% too narrow, by our tests."], "caution": "Some of these results are doubtful; see the notes after them.", "values": {"static_permittivity": 49.7, "electronic_permittivity": 11.0, "ionic_permittivity": 38.7, "refractive_index": 3.32, "principal_refractive_indices": [2.807, 3.422, 3.673], "birefringence": 0.866, "reflectance_below_the_gap": 0.288, "electronic_polarisability_Å3_per_formula_unit": 53.6, "static_permittivity_tensor": [[50.9, 0, -1.0], [0, 86.8, 0], [-1.0, 0, 11.4]], "electronic_permittivity_tensor": [[11.7, 0, -0.33], [0, 13.5, 0], [-0.33, 0, 7.91]], "born_charges_e": [{"site": "Ge", "mean": 2.91, "tensor": [[2.47, 0, -0.41], [0, 3.98, 0], [0.11, 0, 2.28]]}, {"site": "Sb1", "mean": 4.43, "tensor": [[3.87, 0, 0.56], [0, 6.67, 0], [0.44, 0, 2.74]]}, {"site": "Sb2", "mean": 3.76, "tensor": [[4.5, 0, 0.9], [0, 5.16, 0], [-0.22, 0, 1.63]]}, {"site": "Sb3", "mean": 4.24, "tensor": [[6.02, 0, -1.55], [0, 4.85, 0], [-0.11, 0, 1.87]]}, {"site": "Sb4", "mean": 4.69, "tensor": [[5.22, 0, -0.37], [0, 6.53, 0], [-1.06, 0, 2.3]]}, {"site": "S1", "mean": -2.83, "tensor": [[-3.57, 0, 0], [0, -3.86, 0], [0.77, 0, -1.07]]}, {"site": "S2", "mean": -2.89, "tensor": [[-3.42, 0, -0.18], [0, -4.17, 0], [-0.25, 0, -1.09]]}, {"site": "S3", "mean": -3.47, "tensor": [[-3.6, 0, 0.86], [0, -4.1, 0], [0.54, 0, -2.71]]}, {"site": "S4", "mean": -2.98, "tensor": [[-3.18, 0, -0.81], [0, -3.66, 0], [-0.83, 0, -2.12]]}, {"site": "S5", "mean": -2.72, "tensor": [[-2.46, 0, 0.47], [0, -4.49, 0], [0.59, 0, -1.22]]}, {"site": "S6", "mean": -2.31, "tensor": [[-2.56, 0, -0.72], [0, -3.27, 0], [-0.04, 0, -1.11]]}, {"site": "S7", "mean": -2.81, "tensor": [[-3.29, 0, 1.24], [0, -3.64, 0], [0.06, 0, -1.5]]}], "infrared_active_frequencies_cm-1": [24, 31, 41, 48, 51, 51, 60, 66, 72, 82, 101, 105, 111, 120, 124, 137, 189, 201, 206, 209, 212, 226, 232, 237, 248, 253, 268, 276, 305, 318, 329, 334, 347], "permittivity_that_each_adds": [0.32, 0.16, 1.23, 6.16, 1.18, 2.53, 0.25, 0.0, 2.3, 0.93, 2.4, 0.73, 12.9, 2.98, 0.69, 0.09, 0.15, 1.06, 0.03, 0.11, 0.72, 0.23, 0.24, 0.34, 0.24, 0.05, 0.16, 0.14, 0.1, 0.01, 0.04, 0.15, 0.02], "other_optical_frequencies_cm-1": [41, 47, 49, 50, 54, 56, 61, 67, 75, 83, 97, 110, 120, 126, 133, 134, 154, 178, 187, 188, 193, 198, 203, 212, 237, 240, 241, 252, 258, 284, 295, 304, 307, 318, 321, 344], "highest_polar_longitudinal_frequency_cm-1": 350}, "structure": {"cell": {"a": 11.343, "b": 3.814, "c": 13.97, "beta": 104.97}, "sites": [["Ge", "2e", 0.1377, 0.25, 0.2924], ["Sb", "2e", 0.4245, 0.25, 0.8759], ["Sb", "2e", 0.555, 0.25, 0.613], ["Sb", "2e", 0.8378, 0.25, 0.0272], ["Sb", "2e", 0.8479, 0.25, 0.4515], ["S", "2e", 0.0099, 0.25, 0.6088], ["S", "2e", 0.026, 0.25, 0.8923], ["S", "2e", 0.261, 0.25, 0.4617], ["S", "2e", 0.3926, 0.25, 0.0434], ["S", "2e", 0.5409, 0.25, 0.3172], ["S", "2e", 0.7386, 0.25, 0.7524], ["S", "2e", 0.7467, 0.25, 0.1744]], "relaxed_in": "r²SCAN+rVV10", "starting_structure": "a guess, made by putting other elements into another crystal's structure, and relaxing or resizing it with learned potentials"}, "ground_state": {"method": "r²SCAN+rVV10", "program": "dft", "energy_above_hull_meV_per_atom": 25, "magnetic_order": "none"}, "notes_on_the_results": {"notes": ["The least direct gap is only 1.35 eV in r²SCAN+rVV10, whose gaps are usually too narrow, so the electronic permittivity and the figures that grow with it may be too large. In our tests r²SCAN's ε∞ was 7% above measurement in GaAs, but 29% in Cu₂O, whose band edge has d states.", "Of the 38.7 that the ions add to the mean permittivity, 12.9 comes from the vibration at 111 cm⁻¹ (kinetic energy 76% S, 14% Sb and 10% Ge) and 6.16 from that at 48 cm⁻¹ (90% Sb and 10% S). The lowest vibration that adds 0.1 or more is at 24 cm⁻¹ (71% Sb and 21% S), and adds 0.32. The polar vibrations' mean frequency, weighted by what each adds and taken over inverse squares, is 70 cm⁻¹.", "The lowest optical vibration's kinetic energy is 71% Sb and 21% S, and the highest one's 79% S and 19% Sb.", "The structure's symmetry forbids piezoelectricity.", "The remaining notes are on the crystal's structure and ground state.", "Learned potentials relaxed some other structures of this formula and put them higher, and DFT didn't calculate them, so one may still be lower."]}, "run_times": {"this_property": ["r²SCAN+rVV10 finite-difference Γ-point phonons with their ground state (24 atoms, 42 k-points): 5.1 min on 16 vCPUs (AMD EPYC).", "r²SCAN DFPT permittivity and Born charges with their ground state (24 atoms, 42 k-points, further k-points of its own for the field's response): 2.0 min on 16 vCPUs (AMD EPYC).", "Together these used 1.9 vCPU-hours."]}}